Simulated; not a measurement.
{"series": "A film of a polar (Pca2₁) fluorite-type crystal (001), 8 cation planes thick, at the polar bulk's lattice, between Ti-ended TiB₂(0001) electrodes", "what_changes": "the film", "about": "These values are gathered from the members' own records, and the series may have further members that aren't given here. A pair of members is compared in the methods that have both. The methods disagree on it if two put it in opposite orders, each by more than any stated margin, and it's otherwise too close to tell if one is within that margin. Signs are counted likewise. A percentage is null where the mean size is within the margin. Agreement between methods doesn't show that they're right.", "quantities": [{"quantity": "the electron barrier at the top electrode, with the polarisation pointing towards it, with HSE06's band edges, in eV", "methods_and_checks": ["Each is a shorted, periodic stack at 0 K, relaxed in r²SCAN+rVV10 in VASP from one domain, with interfaces that the learned potential PET-MAD proposed. The other methods are single points on that structure. The electrodes are strained onto the film, by amounts and in cells that can differ between members. An alloy is one ordered arrangement. A stack with an electrode of pure Fe, Co or Ni has collinear spin, and any other has no spin, even if it's magnetic. A barrier is the distance from the Fermi level to the film's band edge, extrapolated to its outermost cations along the straight line of the electrostatic potential at its middle's atoms, whose slope is the field. In a polar (001) fluorite that line is fitted with a tail from each face, which falls to 31% a plane, so its field is the one that the middle would have without the faces' distortions. The values with HSE06's edges are r²SCAN+rVV10's, moved by HSE06's shift of the edge in the film's bulk, so for one bulk their changes are r²SCAN+rVV10's own. These ideal interfaces miss our marks against measured ones, which are rough, oxidised and full of defects. Our 52 barriers with HSE06's edges are a mean of 0.6 eV (28%) off, counting three that we couldn't calculate as wholly wrong, and their changes between electrodes 0.47 eV (94%), with 71% of signs right. In GaN the Fermi level always came out too near the valence band, by up to 1.2 eV. In our own tests, HSE06 in the whole stack differed from its edges alone by a mean of 0.15 eV, and by up to 0.7 (25%). An electrode twice as thick moved two stacks' barriers by up to 0.07 eV (3%), and Quantum ESPRESSO matched VASP's PBEsol barriers to a mean of 0.01 eV (under 1%). Faces of nearly the same energy can have very different barriers, and the search can miss a lower one. Between HfO₂, Hf₀.₅Zr₀.₅O₂ and ZrO₂ on one electrode, beyond the usual shift between those films, 30% of the barriers differed by over 0.25 eV (14% of their mean), and the worst by 2.5 eV, which can reverse the change on switching. So such a difference may come from the face that was found, and not from the film or electrode."], "members": [{"member": "HfO₂", "note": "Its cell has 79 Å², with an electrode strained by up to 1%. The film is reconstructed at the face that the polarisation points towards, which can move a barrier by several tenths of an eV.", "HSE06's edges on r²SCAN+rVV10's line-up": 1.08}, {"member": "Hf₀.₅Zr₀.₅O₂", "note": "Its cell has 79 Å², with an electrode strained by up to 0%. The film is reconstructed at the face that the polarisation points towards, which can move a barrier by several tenths of an eV. It has doubts on carriers that may spill into the film in r²SCAN+rVV10 and a barrier that electrons in the film probably pin.", "HSE06's edges on r²SCAN+rVV10's line-up": 0.56}, {"member": "ZrO₂", "note": "Its cell has 80 Å², with an electrode strained by up to 1%. The film is reconstructed at the face that the polarisation points towards, which can move a barrier by several tenths of an eV.", "HSE06's edges on r²SCAN+rVV10's line-up": 0.81}]}, {"quantity": "the electron barrier at the top electrode, with the polarisation pointing towards it, in eV", "methods_and_checks": ["Each is a shorted, periodic stack at 0 K, relaxed in r²SCAN+rVV10 in VASP from one domain, with interfaces that the learned potential PET-MAD proposed. The other methods are single points on that structure. The electrodes are strained onto the film, by amounts and in cells that can differ between members. An alloy is one ordered arrangement. A stack with an electrode of pure Fe, Co or Ni has collinear spin, and any other has no spin, even if it's magnetic. A barrier is the distance from the Fermi level to the film's band edge, extrapolated to its outermost cations along the straight line of the electrostatic potential at its middle's atoms, whose slope is the field. In a polar (001) fluorite that line is fitted with a tail from each face, which falls to 31% a plane, so its field is the one that the middle would have without the faces' distortions. These ideal interfaces miss our marks against measured ones, which are rough, oxidised and full of defects. Our 52 barriers with HSE06's edges are a mean of 0.6 eV (28%) off, counting three that we couldn't calculate as wholly wrong, and their changes between electrodes 0.47 eV (94%), with 71% of signs right. In GaN the Fermi level always came out too near the valence band, by up to 1.2 eV. In our own tests, HSE06 in the whole stack differed from its edges alone by a mean of 0.15 eV, and by up to 0.7 (25%). An electrode twice as thick moved two stacks' barriers by up to 0.07 eV (3%), and Quantum ESPRESSO matched VASP's PBEsol barriers to a mean of 0.01 eV (under 1%). Faces of nearly the same energy can have very different barriers, and the search can miss a lower one. Between HfO₂, Hf₀.₅Zr₀.₅O₂ and ZrO₂ on one electrode, beyond the usual shift between those films, 30% of the barriers differed by over 0.25 eV (14% of their mean), and the worst by 2.5 eV, which can reverse the change on switching. So such a difference may come from the face that was found, and not from the film or electrode."], "members": [{"member": "HfO₂", "note": "Its cell has 79 Å², with an electrode strained by up to 1%. The film is reconstructed at the face that the polarisation points towards, which can move a barrier by several tenths of an eV.", "r²SCAN+rVV10": 0.65, "PBEsol": 0.6, "LDA": 0.58, "RPBE": 0.64, "TASK": 0.82}, {"member": "Hf₀.₅Zr₀.₅O₂", "note": "Its cell has 79 Å², with an electrode strained by up to 0%. The film is reconstructed at the face that the polarisation points towards, which can move a barrier by several tenths of an eV. It has doubts on carriers that may spill into the film in r²SCAN+rVV10 and a barrier that electrons in the film probably pin.", "r²SCAN+rVV10": 0.14, "PBEsol": 0.15, "LDA": 0.15, "RPBE": 0.11, "TASK": 0.02}, {"member": "ZrO₂", "note": "Its cell has 80 Å², with an electrode strained by up to 1%. The film is reconstructed at the face that the polarisation points towards, which can move a barrier by several tenths of an eV.", "r²SCAN+rVV10": 0.4, "PBEsol": 0.33, "LDA": 0.32, "RPBE": 0.33, "TASK": 0.45}], "agreement": {"margin": 0.05, "all methods": {"on_each_member's_sign": {"agree": 2, "disagree": 0, "too_close_to_tell": 1}, "on_each_pair's_order": {"agree": 3, "disagree": 0}}, "PBEsol against r²SCAN+rVV10": {"on_each_member's_sign": {"agree": 3, "disagree": 0}, "on_each_pair's_order": {"agree": 3, "disagree": 0}, "mean_difference": -0.0367, "mean_absolute_difference_as_percent_of_the_mean_size": 10.9, "mean_absolute_difference_in_changes_between_members_as_percent_of_their_mean_size": 15.7}, "LDA against r²SCAN+rVV10": {"on_each_member's_sign": {"agree": 3, "disagree": 0}, "on_each_pair's_order": {"agree": 3, "disagree": 0}, "mean_difference": -0.0467, "mean_absolute_difference_as_percent_of_the_mean_size": 13.4, "mean_absolute_difference_in_changes_between_members_as_percent_of_their_mean_size": 17.6}, "RPBE against r²SCAN+rVV10": {"on_each_member's_sign": {"agree": 3, "disagree": 0}, "on_each_pair's_order": {"agree": 3, "disagree": 0}, "mean_difference": -0.0367, "mean_absolute_difference_as_percent_of_the_mean_size": 9.2, "mean_absolute_difference_in_changes_between_members_as_percent_of_their_mean_size": 11.8}, "TASK against r²SCAN+rVV10": {"on_each_member's_sign": {"agree": 2, "disagree": 0, "too_close_to_tell": 1}, "on_each_pair's_order": {"agree": 3, "disagree": 0}, "mean_difference": 0.0333, "mean_absolute_difference_as_percent_of_the_mean_size": 28.6, "mean_absolute_difference_in_changes_between_members_as_percent_of_their_mean_size": 56.9}}}, {"quantity": "the electron barrier at the top electrode, with the polarisation pointing away from it, with HSE06's band edges, in eV", "methods_and_checks": ["Each is a shorted, periodic stack at 0 K, relaxed in r²SCAN+rVV10 in VASP from one domain, with interfaces that the learned potential PET-MAD proposed. The other methods are single points on that structure. The electrodes are strained onto the film, by amounts and in cells that can differ between members. An alloy is one ordered arrangement. A stack with an electrode of pure Fe, Co or Ni has collinear spin, and any other has no spin, even if it's magnetic. A barrier is the distance from the Fermi level to the film's band edge, extrapolated to its outermost cations along the straight line of the electrostatic potential at its middle's atoms, whose slope is the field. In a polar (001) fluorite that line is fitted with a tail from each face, which falls to 31% a plane, so its field is the one that the middle would have without the faces' distortions. The values with HSE06's edges are r²SCAN+rVV10's, moved by HSE06's shift of the edge in the film's bulk, so for one bulk their changes are r²SCAN+rVV10's own. These ideal interfaces miss our marks against measured ones, which are rough, oxidised and full of defects. Our 52 barriers with HSE06's edges are a mean of 0.6 eV (28%) off, counting three that we couldn't calculate as wholly wrong, and their changes between electrodes 0.47 eV (94%), with 71% of signs right. In GaN the Fermi level always came out too near the valence band, by up to 1.2 eV. In our own tests, HSE06 in the whole stack differed from its edges alone by a mean of 0.15 eV, and by up to 0.7 (25%). An electrode twice as thick moved two stacks' barriers by up to 0.07 eV (3%), and Quantum ESPRESSO matched VASP's PBEsol barriers to a mean of 0.01 eV (under 1%). Faces of nearly the same energy can have very different barriers, and the search can miss a lower one. Between HfO₂, Hf₀.₅Zr₀.₅O₂ and ZrO₂ on one electrode, beyond the usual shift between those films, 30% of the barriers differed by over 0.25 eV (14% of their mean), and the worst by 2.5 eV, which can reverse the change on switching. So such a difference may come from the face that was found, and not from the film or electrode."], "members": [{"member": "HfO₂", "note": "Its cell has 79 Å², with an electrode strained by up to 1%. The film is reconstructed at the face that the polarisation points towards, which can move a barrier by several tenths of an eV.", "HSE06's edges on r²SCAN+rVV10's line-up": 1.51}, {"member": "Hf₀.₅Zr₀.₅O₂", "note": "Its cell has 79 Å², with an electrode strained by up to 0%. The film is reconstructed at the face that the polarisation points towards, which can move a barrier by several tenths of an eV. It has doubts on carriers that may spill into the film in r²SCAN+rVV10 and a barrier that electrons in the film probably pin.", "HSE06's edges on r²SCAN+rVV10's line-up": 1.26}, {"member": "ZrO₂", "note": "Its cell has 80 Å², with an electrode strained by up to 1%. The film is reconstructed at the face that the polarisation points towards, which can move a barrier by several tenths of an eV.", "HSE06's edges on r²SCAN+rVV10's line-up": 1.18}]}, {"quantity": "the electron barrier at the top electrode, with the polarisation pointing away from it, in eV", "methods_and_checks": ["Each is a shorted, periodic stack at 0 K, relaxed in r²SCAN+rVV10 in VASP from one domain, with interfaces that the learned potential PET-MAD proposed. The other methods are single points on that structure. The electrodes are strained onto the film, by amounts and in cells that can differ between members. An alloy is one ordered arrangement. A stack with an electrode of pure Fe, Co or Ni has collinear spin, and any other has no spin, even if it's magnetic. A barrier is the distance from the Fermi level to the film's band edge, extrapolated to its outermost cations along the straight line of the electrostatic potential at its middle's atoms, whose slope is the field. In a polar (001) fluorite that line is fitted with a tail from each face, which falls to 31% a plane, so its field is the one that the middle would have without the faces' distortions. These ideal interfaces miss our marks against measured ones, which are rough, oxidised and full of defects. Our 52 barriers with HSE06's edges are a mean of 0.6 eV (28%) off, counting three that we couldn't calculate as wholly wrong, and their changes between electrodes 0.47 eV (94%), with 71% of signs right. In GaN the Fermi level always came out too near the valence band, by up to 1.2 eV. In our own tests, HSE06 in the whole stack differed from its edges alone by a mean of 0.15 eV, and by up to 0.7 (25%). An electrode twice as thick moved two stacks' barriers by up to 0.07 eV (3%), and Quantum ESPRESSO matched VASP's PBEsol barriers to a mean of 0.01 eV (under 1%). Faces of nearly the same energy can have very different barriers, and the search can miss a lower one. Between HfO₂, Hf₀.₅Zr₀.₅O₂ and ZrO₂ on one electrode, beyond the usual shift between those films, 30% of the barriers differed by over 0.25 eV (14% of their mean), and the worst by 2.5 eV, which can reverse the change on switching. So such a difference may come from the face that was found, and not from the film or electrode."], "members": [{"member": "HfO₂", "note": "Its cell has 79 Å², with an electrode strained by up to 1%. The film is reconstructed at the face that the polarisation points towards, which can move a barrier by several tenths of an eV.", "r²SCAN+rVV10": 1.09, "PBEsol": 0.93, "LDA": 0.87, "RPBE": 1.02, "TASK": 1.42}, {"member": "Hf₀.₅Zr₀.₅O₂", "note": "Its cell has 79 Å², with an electrode strained by up to 0%. The film is reconstructed at the face that the polarisation points towards, which can move a barrier by several tenths of an eV. It has doubts on carriers that may spill into the film in r²SCAN+rVV10 and a barrier that electrons in the film probably pin.", "r²SCAN+rVV10": 0.83, "PBEsol": 0.71, "LDA": 0.68, "RPBE": 0.75, "TASK": 1.0}, {"member": "ZrO₂", "note": "Its cell has 80 Å², with an electrode strained by up to 1%. The film is reconstructed at the face that the polarisation points towards, which can move a barrier by several tenths of an eV.", "r²SCAN+rVV10": 0.77, "PBEsol": 0.65, "LDA": 0.63, "RPBE": 0.68, "TASK": 0.92}], "agreement": {"margin": 0.05, "all methods": {"on_each_member's_sign": {"agree": 3, "disagree": 0}, "on_each_pair's_order": {"agree": 2, "disagree": 0, "too_close_to_tell": 1}}, "PBEsol against r²SCAN+rVV10": {"on_each_member's_sign": {"agree": 3, "disagree": 0}, "on_each_pair's_order": {"agree": 3, "disagree": 0}, "mean_difference": -0.133, "mean_absolute_difference_as_percent_of_the_mean_size": 14.9, "mean_absolute_difference_in_changes_between_members_as_percent_of_their_mean_size": 12.5}, "LDA against r²SCAN+rVV10": {"on_each_member's_sign": {"agree": 3, "disagree": 0}, "on_each_pair's_order": {"agree": 2, "disagree": 0, "too_close_to_tell": 1}, "mean_difference": -0.17, "mean_absolute_difference_as_percent_of_the_mean_size": 19.0, "mean_absolute_difference_in_changes_between_members_as_percent_of_their_mean_size": 25.0}, "RPBE against r²SCAN+rVV10": {"on_each_member's_sign": {"agree": 3, "disagree": 0}, "on_each_pair's_order": {"agree": 3, "disagree": 0}, "mean_difference": -0.08, "mean_absolute_difference_as_percent_of_the_mean_size": 8.9, "mean_absolute_difference_in_changes_between_members_as_percent_of_their_mean_size": 6.2}, "TASK against r²SCAN+rVV10": {"on_each_member's_sign": {"agree": 3, "disagree": 0}, "on_each_pair's_order": {"agree": 3, "disagree": 0}, "mean_difference": 0.217, "mean_absolute_difference_as_percent_of_the_mean_size": 24.2, "mean_absolute_difference_in_changes_between_members_as_percent_of_their_mean_size": 56.2}}}, {"quantity": "the upward polarisation in the film's middle, as a share of the bulk's at the same strain, after relaxing from the upward state", "methods_and_checks": ["Each is a shorted, periodic stack at 0 K, relaxed in r²SCAN+rVV10 in VASP from one domain, with interfaces that the learned potential PET-MAD proposed. The other methods are single points on that structure. The electrodes are strained onto the film, by amounts and in cells that can differ between members. An alloy is one ordered arrangement. A stack with an electrode of pure Fe, Co or Ni has collinear spin, and any other has no spin, even if it's magnetic. The barriers' changes on switching also miss our mark. Eight are a mean of 0.7 eV (130%) from measured ones, which is worse than guessing no change. SrRuO₃'s screening length on BaTiO₃ is 2.1 and 3.4 times two measured ones. An electrode twice as thick moved two stacks' changes by 0.05 eV (14 and 10%). Faces of nearly the same energy can have very different barriers, and the search can miss a lower one. Between HfO₂, Hf₀.₅Zr₀.₅O₂ and ZrO₂ on one electrode, beyond the usual shift between those films, 30% of the barriers differed by over 0.25 eV (14% of their mean), and the worst by 2.5 eV, which can reverse the change on switching. So such a difference may come from the face that was found, and not from the film or electrode."], "members": [{"member": "HfO₂", "note": "Its cell has 79 Å², with an electrode strained by up to 1%. The film is reconstructed at the face that the polarisation points towards, which can move a barrier by several tenths of an eV.", "r²SCAN+rVV10": 0.93}, {"member": "Hf₀.₅Zr₀.₅O₂", "note": "Its cell has 79 Å², with an electrode strained by up to 0%. The film is reconstructed at the face that the polarisation points towards, which can move a barrier by several tenths of an eV. It has doubts on carriers that may spill into the film in r²SCAN+rVV10 and a barrier that electrons in the film probably pin.", "r²SCAN+rVV10": 0.88}, {"member": "ZrO₂", "note": "Its cell has 80 Å², with an electrode strained by up to 1%. The film is reconstructed at the face that the polarisation points towards, which can move a barrier by several tenths of an eV.", "r²SCAN+rVV10": 0.92}]}, {"quantity": "the top electrode's electron barrier with the polarisation pointing away from it, less that with it pointing towards it, in eV", "methods_and_checks": ["Each is a shorted, periodic stack at 0 K, relaxed in r²SCAN+rVV10 in VASP from one domain, with interfaces that the learned potential PET-MAD proposed. The other methods are single points on that structure. The electrodes are strained onto the film, by amounts and in cells that can differ between members. An alloy is one ordered arrangement. A stack with an electrode of pure Fe, Co or Ni has collinear spin, and any other has no spin, even if it's magnetic. A barrier is the distance from the Fermi level to the film's band edge, extrapolated to its outermost cations along the straight line of the electrostatic potential at its middle's atoms, whose slope is the field. In a polar (001) fluorite that line is fitted with a tail from each face, which falls to 31% a plane, so its field is the one that the middle would have without the faces' distortions. A cubic electrode on a perovskite starts from one registry in both polarities, and otherwise each polarity has its own lowest interfaces. A change in their bonding can outweigh the imperfect screening, and reverse the sign. The barriers' changes on switching also miss our mark. Eight are a mean of 0.7 eV (130%) from measured ones, which is worse than guessing no change. SrRuO₃'s screening length on BaTiO₃ is 2.1 and 3.4 times two measured ones. An electrode twice as thick moved two stacks' changes by 0.05 eV (14 and 10%). Faces of nearly the same energy can have very different barriers, and the search can miss a lower one. Between HfO₂, Hf₀.₅Zr₀.₅O₂ and ZrO₂ on one electrode, beyond the usual shift between those films, 30% of the barriers differed by over 0.25 eV (14% of their mean), and the worst by 2.5 eV, which can reverse the change on switching. So such a difference may come from the face that was found, and not from the film or electrode."], "members": [{"member": "HfO₂", "note": "Its cell has 79 Å², with an electrode strained by up to 1%. The film is reconstructed at the face that the polarisation points towards, which can move a barrier by several tenths of an eV.", "r²SCAN+rVV10": 0.43, "PBEsol": 0.33, "LDA": 0.29, "RPBE": 0.38, "TASK": 0.61}, {"member": "Hf₀.₅Zr₀.₅O₂", "note": "Its cell has 79 Å², with an electrode strained by up to 0%. The film is reconstructed at the face that the polarisation points towards, which can move a barrier by several tenths of an eV. It has doubts on carriers that may spill into the film in r²SCAN+rVV10 and a barrier that electrons in the film probably pin.", "r²SCAN+rVV10": 0.7, "PBEsol": 0.56, "LDA": 0.53, "RPBE": 0.64, "TASK": 0.99}, {"member": "ZrO₂", "note": "Its cell has 80 Å², with an electrode strained by up to 1%. The film is reconstructed at the face that the polarisation points towards, which can move a barrier by several tenths of an eV.", "r²SCAN+rVV10": 0.37, "PBEsol": 0.32, "LDA": 0.31, "RPBE": 0.35, "TASK": 0.46}], "agreement": {"margin": 0.05, "all methods": {"on_each_member's_sign": {"agree": 3, "disagree": 0}, "on_each_pair's_order": {"agree": 2, "disagree": 0, "too_close_to_tell": 1}}, "PBEsol against r²SCAN+rVV10": {"on_each_member's_sign": {"agree": 3, "disagree": 0}, "on_each_pair's_order": {"agree": 2, "disagree": 0, "too_close_to_tell": 1}, "mean_difference": -0.0967, "mean_absolute_difference_as_percent_of_the_mean_size": 19.3, "mean_absolute_difference_in_changes_between_members_as_percent_of_their_mean_size": 27.3}, "LDA against r²SCAN+rVV10": {"on_each_member's_sign": {"agree": 3, "disagree": 0}, "on_each_pair's_order": {"agree": 2, "disagree": 0, "too_close_to_tell": 1}, "mean_difference": -0.123, "mean_absolute_difference_as_percent_of_the_mean_size": 24.7, "mean_absolute_difference_in_changes_between_members_as_percent_of_their_mean_size": 33.3}, "RPBE against r²SCAN+rVV10": {"on_each_member's_sign": {"agree": 3, "disagree": 0}, "on_each_pair's_order": {"agree": 2, "disagree": 0, "too_close_to_tell": 1}, "mean_difference": -0.0433, "mean_absolute_difference_as_percent_of_the_mean_size": 8.7, "mean_absolute_difference_in_changes_between_members_as_percent_of_their_mean_size": 12.1}, "TASK against r²SCAN+rVV10": {"on_each_member's_sign": {"agree": 3, "disagree": 0}, "on_each_pair's_order": {"agree": 3, "disagree": 0}, "mean_difference": 0.187, "mean_absolute_difference_as_percent_of_the_mean_size": 37.3, "mean_absolute_difference_in_changes_between_members_as_percent_of_their_mean_size": 60.6}}}, {"quantity": "the top electrode's effective screening length, in Å", "methods_and_checks": ["Each is a shorted, periodic stack at 0 K, relaxed in r²SCAN+rVV10 in VASP from one domain, with interfaces that the learned potential PET-MAD proposed. The other methods are single points on that structure. The electrodes are strained onto the film, by amounts and in cells that can differ between members. An alloy is one ordered arrangement. A stack with an electrode of pure Fe, Co or Ni has collinear spin, and any other has no spin, even if it's magnetic. A barrier is the distance from the Fermi level to the film's band edge, extrapolated to its outermost cations along the straight line of the electrostatic potential at its middle's atoms, whose slope is the field. In a polar (001) fluorite that line is fitted with a tail from each face, which falls to 31% a plane, so its field is the one that the middle would have without the faces' distortions. The effective screening length is ε₀ times the barrier's change on switching, over the displacement field's. A cubic electrode on a perovskite starts from one registry in both polarities, and otherwise each polarity has its own lowest interfaces. A change in their bonding can outweigh the imperfect screening, and reverse the sign. The barriers' changes on switching also miss our mark. Eight are a mean of 0.7 eV (130%) from measured ones, which is worse than guessing no change. SrRuO₃'s screening length on BaTiO₃ is 2.1 and 3.4 times two measured ones. An electrode twice as thick moved two stacks' changes by 0.05 eV (14 and 10%). Faces of nearly the same energy can have very different barriers, and the search can miss a lower one. Between HfO₂, Hf₀.₅Zr₀.₅O₂ and ZrO₂ on one electrode, beyond the usual shift between those films, 30% of the barriers differed by over 0.25 eV (14% of their mean), and the worst by 2.5 eV, which can reverse the change on switching. So such a difference may come from the face that was found, and not from the film or electrode."], "members": [{"member": "HfO₂", "note": "Its cell has 79 Å², with an electrode strained by up to 1%. The film is reconstructed at the face that the polarisation points towards, which can move a barrier by several tenths of an eV.", "r²SCAN+rVV10": 0.038}, {"member": "Hf₀.₅Zr₀.₅O₂", "note": "Its cell has 79 Å², with an electrode strained by up to 0%. The film is reconstructed at the face that the polarisation points towards, which can move a barrier by several tenths of an eV. It has doubts on carriers that may spill into the film in r²SCAN+rVV10 and a barrier that electrons in the film probably pin.", "r²SCAN+rVV10": 0.067}, {"member": "ZrO₂", "note": "Its cell has 80 Å², with an electrode strained by up to 1%. The film is reconstructed at the face that the polarisation points towards, which can move a barrier by several tenths of an eV.", "r²SCAN+rVV10": 0.033}]}, {"quantity": "the field along the polarisation, in MV/cm", "methods_and_checks": ["Each is a shorted, periodic stack at 0 K, relaxed in r²SCAN+rVV10 in VASP from one domain, with interfaces that the learned potential PET-MAD proposed. The other methods are single points on that structure. The electrodes are strained onto the film, by amounts and in cells that can differ between members. An alloy is one ordered arrangement. A stack with an electrode of pure Fe, Co or Ni has collinear spin, and any other has no spin, even if it's magnetic. A barrier is the distance from the Fermi level to the film's band edge, extrapolated to its outermost cations along the straight line of the electrostatic potential at its middle's atoms, whose slope is the field. In a polar (001) fluorite that line is fitted with a tail from each face, which falls to 31% a plane, so its field is the one that the middle would have without the faces' distortions. A cubic electrode on a perovskite starts from one registry in both polarities, and otherwise each polarity has its own lowest interfaces. A change in their bonding can outweigh the imperfect screening, and reverse the sign. The barriers' changes on switching also miss our mark. Eight are a mean of 0.7 eV (130%) from measured ones, which is worse than guessing no change. SrRuO₃'s screening length on BaTiO₃ is 2.1 and 3.4 times two measured ones. An electrode twice as thick moved two stacks' changes by 0.05 eV (14 and 10%). Faces of nearly the same energy can have very different barriers, and the search can miss a lower one. Between HfO₂, Hf₀.₅Zr₀.₅O₂ and ZrO₂ on one electrode, beyond the usual shift between those films, 30% of the barriers differed by over 0.25 eV (14% of their mean), and the worst by 2.5 eV, which can reverse the change on switching. So such a difference may come from the face that was found, and not from the film or electrode."], "members": [{"member": "HfO₂", "note": "Its cell has 79 Å², with an electrode strained by up to 1%. The film is reconstructed at the face that the polarisation points towards, which can move a barrier by several tenths of an eV.", "r²SCAN+rVV10": -2.47, "PBEsol": -1.88, "LDA": -1.65, "RPBE": -2.18, "TASK": -3.47}, {"member": "Hf₀.₅Zr₀.₅O₂", "note": "Its cell has 79 Å², with an electrode strained by up to 0%. The film is reconstructed at the face that the polarisation points towards, which can move a barrier by several tenths of an eV. It has doubts on carriers that may spill into the film in r²SCAN+rVV10 and a barrier that electrons in the film probably pin.", "r²SCAN+rVV10": -3.99, "PBEsol": -3.23, "LDA": -3.04, "RPBE": -3.66, "TASK": -5.65}, {"member": "ZrO₂", "note": "Its cell has 80 Å², with an electrode strained by up to 1%. The film is reconstructed at the face that the polarisation points towards, which can move a barrier by several tenths of an eV.", "r²SCAN+rVV10": -2.1, "PBEsol": -1.82, "LDA": -1.77, "RPBE": -1.97, "TASK": -2.65}], "agreement": {"margin": 0.3, "all methods": {"on_each_member's_sign": {"agree": 3, "disagree": 0}, "on_each_pair's_order": {"agree": 2, "disagree": 0, "too_close_to_tell": 1}}, "PBEsol against r²SCAN+rVV10": {"on_each_member's_sign": {"agree": 3, "disagree": 0}, "on_each_pair's_order": {"agree": 2, "disagree": 0, "too_close_to_tell": 1}, "mean_difference": 0.543, "mean_absolute_difference_as_percent_of_the_mean_size": 19.0, "mean_absolute_difference_in_changes_between_members_as_percent_of_their_mean_size": 25.4}, "LDA against r²SCAN+rVV10": {"on_each_member's_sign": {"agree": 3, "disagree": 0}, "on_each_pair's_order": {"agree": 2, "disagree": 0, "too_close_to_tell": 1}, "mean_difference": 0.7, "mean_absolute_difference_as_percent_of_the_mean_size": 24.5, "mean_absolute_difference_in_changes_between_members_as_percent_of_their_mean_size": 32.8}, "RPBE against r²SCAN+rVV10": {"on_each_member's_sign": {"agree": 3, "disagree": 0}, "on_each_pair's_order": {"agree": 2, "disagree": 0, "too_close_to_tell": 1}, "mean_difference": 0.25, "mean_absolute_difference_as_percent_of_the_mean_size": 8.8, "mean_absolute_difference_in_changes_between_members_as_percent_of_their_mean_size": 10.6}, "TASK against r²SCAN+rVV10": {"on_each_member's_sign": {"agree": 3, "disagree": 0}, "on_each_pair's_order": {"agree": 3, "disagree": 0}, "mean_difference": -1.07, "mean_absolute_difference_as_percent_of_the_mean_size": 37.5, "mean_absolute_difference_in_changes_between_members_as_percent_of_their_mean_size": 58.7}}}]}